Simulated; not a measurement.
{"formula": "Ba3Sr8Ca", "space_group": "P-31m", "property": "a calculation that gave no result", "of": {"calculation": "a calculation of field gradients", "settings": {"element": "Ba", "spin_orbit": false}}, "method": {"name": "a calculation of field gradients, for the crystal as relaxed in r²SCAN", "program": "dft"}, "caution": "The crystal's structure or ground state is in some doubt; see the notes after the results.", "structure": {"cell": {"a": 7.523, "c": 14.196}, "sites": [["Ba", "1a", 0, 0, 0], ["Ba", "2c", "1/3", "2/3", 0], ["Sr", "2d", "1/3", "2/3", 0.5], ["Sr", "6k", 0.3304, 0, 0.2579], ["Ca", "1b", 0, 0, 0.5]], "relaxed_in": "r²SCAN", "starting_structure": "a calculated one from the Alexandria database"}, "ground_state": {"method": "r²SCAN", "program": "dft", "energy_above_hull_meV_per_atom": 12, "magnetic_order": "antiferromagnetic", "kind_of_order_is_decided_in_this_method": false}, "notes_on_the_results": {"notes": ["The electrons settled in another state when they were calculated again.", "The remaining notes are on the crystal's structure and ground state.", "The magnetic order is undecided, since the lowest states are too close to rank with confidence. Only some starts reach its moments, and DFT often gives such a metal moments that the real one lacks, so this one's may not be real."]}, "run_times": {"this_calculation": ["r²SCAN single point with electric field gradients, 2 runs (24 atoms, 150 k-points, spin-polarised): 26 to 33 min each on 16 vCPUs (AMD EPYC)."]}}